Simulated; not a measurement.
{"reaction": "GaMe2(NH2) → GaMe2 + NH2", "what": "Loss of NH2 from amidodimethylgallium as a radical, in the gas", "ligands": {"Me": "methyl", "NH2": "amido"}, "about": "Each species is calculated as one uncharged molecule in vacuum, in its lowest form found, whatever its form in a real solid, liquid or vapour. Molecules are chosen to fill series, and some have never been made.", "series": ["Loss of NH2 from MMe2(NH2) as a radical, in the gas", "Loss of X from GaMe2X as a radical, in the gas", "Loss of NH2 from Ga(NH2)Z2 as a radical, in the gas", "Loss of NH2 from Ga(NH2)ₙMe₃₋ₙ as a radical, in the gas"], "method": {"program": "The DFT code, in Gaussian basis sets, with all electrons and scalar relativity (X2C).", "structures": "Shapes, conformers and spins were searched with the learned potential OrbMol-v2. The lowest few of each spin were then relaxed in PBE0-D3(BJ), which also gave the harmonic vibrations. That used x2c-TZVPPall on C and H, and the energies' basis on other atoms.", "energies": "Single points on those structures, each with a search for lower electronic states, in x2c-TZVPPall (quadruple zeta from K on) with added diffuse functions, and with no counterpoise correction. Open shells are unrestricted, and so is a singlet where that lowers it. Each species has the spin that is lowest in ωB97M-V, which is the main method. ωB97M(2) is a double hybrid.", "CCSD(T)": "On restricted Hartree–Fock orbitals, in x2c-TZVPPall, plus MP2's change on going to x2c-QZVPPall with added diffuse functions. Hf to Hg instead have cc-pwCVTZ-PP and cc-pwCVQZ-PP, with core potentials. The valence is correlated, with any shells just under it, and the rest is frozen. It isn't extrapolated to a complete basis.", "thermal_terms": "An ideal gas at 1 bar, of rigid rotors with PBE0-D3(BJ)'s unscaled harmonic vibrations. The entropy of modes under about 100 cm⁻¹ is damped by Grimme's formula. Only one conformer counts, so entropies and free energies of floppy molecules are rough. All the methods share these terms, and the spin–orbit shift.", "charges_and_bond_orders": "Intrinsic charges and spin populations come from the DFT code's own form of intrinsic atomic orbitals, and bond orders are Wiberg–Mayer indices in similar orbitals.", "spin_orbit_coupling": "Only degenerate radicals' first-order lowering is counted, from their PBE0 orbitals, or for a free atom from the DFT code's built-in PBE atom."}, "check_against_measurements": "This reaction counts as unchecked, as the check had too few cases like it. On 36 measured main-group bond enthalpies (nearly all to H, halogens or alkyls, and none of them to Ga or In), ωB97M-V is off by a mean of 10 kJ/mol (3.1%), and passes the marks that were set beforehand.", "check_of_the_search": "Of 139 random reactions that were searched again, with 2.5 times the effort and other random starts, 0 of 263 species and 2 of 32 saddles came out over 4 kJ/mol lower. The largest fall in a barrier was 41 kJ/mol (13%). The reaction enthalpies moved by a mean of 0.1 kJ/mol (0.04%). That leaves out 1 whose repeat hadn't ended.", "products_less_reactants": {"enthalpy_at_298_K_kJ_per_mol": {"ωB97M-V": 390.3, "PBE0-D3(BJ)": 378.4, "r²SCAN-D4": 371.2, "ωB97M(2)": 397.8, "CCSD(T)": 395.8}, "agreement": "The 5 values agree on its sign. They span 27 kJ/mol, or 7% of ωB97M-V's.", "its_parts_kJ_per_mol": {"ωB97M-V electronic energy": 406.5, "spin–orbit shift": 0.0, "PBE0-D3(BJ) zero-point energy": -20.6, "heating to 298 K": 4.5}, "PBE0-D3(BJ)_entropy_at_298_K_J_per_mol_K": 157, "ωB97M-V_Gibbs_energy_at_1_bar_kJ_per_mol": {"298 K": 344, "500 K": 312, "700 K": 280}, "D3(BJ)_dispersion's_part_of_PBE0's_value_kJ_per_mol": 3.9}, "the_broken_bond_in_PBE0-D3(BJ)": {"ligand": "NH2", "distances_Å": {"Ga–N": 1.816}, "bond_order": 1.05, "relaxed_force_constant_N_per_m": 359, "ligand's_intrinsic_charge_e": -0.34, "ligand's_Bader_charge_e": -0.58, "electronic_energy_to_part_the_unrelaxed_fragments_kJ_per_mol": 402, "their_relaxation_afterwards_kJ_per_mol": {"the rest": -4, "the ligand": -5}}, "ceilings_on_the_rate": {"method": "A rough ceiling, as no path was searched: the equilibrium constant, times the rate at which the two products would rejoin if every collision of hard spheres 5 Å across did so, and at most kT/h. A barrier to rejoining, a change of spin or the need to line up makes the real rate lower, perhaps by powers of ten. It's the forward rate alone, in the high-pressure limit, so a small molecule at a reactor's pressure can be far slower, and a surface far faster. The rates aren't checked against measurements, and an error of 10 kJ/mol changes one 8-fold at 300 °C. The methods share their entropies, whose error can be tenfold too, and isn't in the spread.", "200 °C": {"log10_of_the_rate_per_s": {"ωB97M-V": -24.9, "PBE0-D3(BJ)": -23.5, "r²SCAN-D4": -22.7, "ωB97M(2)": -25.7, "CCSD(T)": -25.5}, "spread_across_methods_in_powers_of_ten": 2.9, "in_ωB97M-V": {"set_by": "the products' parting", "ΔH_kJ_per_mol": 390, "log10_of_the_prefactor_of_exp(−ΔH/RT)_per_s": 18.2}}, "300 °C": {"log10_of_the_rate_per_s": {"ωB97M-V": -17.4, "PBE0-D3(BJ)": -16.3, "r²SCAN-D4": -15.6, "ωB97M(2)": -18.1, "CCSD(T)": -17.9}, "spread_across_methods_in_powers_of_ten": 2.4, "in_ωB97M-V": {"set_by": "the products' parting", "ΔH_kJ_per_mol": 389, "log10_of_the_prefactor_of_exp(−ΔH/RT)_per_s": 18.1}}, "400 °C": {"log10_of_the_rate_per_s": {"ωB97M-V": -12.2, "PBE0-D3(BJ)": -11.2, "r²SCAN-D4": -10.7, "ωB97M(2)": -12.7, "CCSD(T)": -12.6}, "spread_across_methods_in_powers_of_ten": 2.1, "in_ωB97M-V": {"set_by": "the products' parting", "ΔH_kJ_per_mol": 388, "log10_of_the_prefactor_of_exp(−ΔH/RT)_per_s": 18.0}}}, "species": [{"species": "GaMe2(NH2)", "name": "amidodimethylgallium", "formula": "C2H8GaN", "spin": "singlet", "starts_relaxed": {"by the learned potential": 24, "by DFT, until clearly higher": 1}, "in_PBE0-D3(BJ)": {"bonds_to_the_centre": [{"ligand": "Me", "count": 2, "distances_Å": {"Ga–C": 1.954}, "bond_order": 0.88, "relaxed_force_constant_N_per_m": 236, "ligand's_intrinsic_charge_e": -0.31}, {"ligand": "NH2", "count": 1, "distances_Å": {"Ga–N": 1.816}, "bond_order": 1.05, "relaxed_force_constant_N_per_m": 359, "ligand's_intrinsic_charge_e": -0.34}], "angles_degrees": {"C–Ga–C": [127], "C–Ga–N": [116]}, "centre's_charge_e": {"intrinsic": 0.95, "Bader": 1.42}, "dipole_moment_D": 0.13, "highest_filled_level_eV": -7.02, "orbital_gap_eV": 6.63, "zero_point_energy_kJ_per_mol": 254.1, "entropy_at_298_K_J_per_mol_K": 360, "strongest_harmonic_infrared_bands_[cm⁻¹,km/mol]": [[271, 141], [599, 38], [688, 83], [766, 77], [776, 52]], "atoms_Å": "Ga 0.000 0.000 0.000; C -0.035 -1.938 0.251; H 0.243 -2.183 1.279; H -1.029 -2.348 0.070; H 0.675 -2.435 -0.411; C -1.507 1.236 0.142; H -1.174 2.244 0.392; H -2.037 1.286 -0.813; H -2.223 0.906 0.896; N 1.611 0.731 -0.411; H 2.460 0.205 -0.531; H 1.768 1.714 -0.547"}}, {"species": "GaMe2", "name": "dimethylgallium", "formula": "C2H6Ga", "spin": "doublet", "⟨S²⟩_in_ωB97M-V": 0.752, "starts_relaxed": {"by the learned potential": 16, "by DFT, until clearly higher": 1}, "in_PBE0-D3(BJ)": {"bonds_to_the_centre": [{"ligand": "Me", "count": 2, "distances_Å": {"Ga–C": 1.987}, "bond_order": 0.91, "relaxed_force_constant_N_per_m": 194, "ligand's_intrinsic_charge_e": -0.29}], "angles_degrees": {"C–Ga–C": [119]}, "centre's_charge_e": {"intrinsic": 0.59, "Bader": 0.81}, "centre's_intrinsic_spin_population": 0.76, "dipole_moment_D": 0.6, "highest_filled_level_eV": -4.92, "orbital_gap_eV": 3.0, "zero_point_energy_kJ_per_mol": 183.1, "entropy_at_298_K_J_per_mol_K": 323, "strongest_harmonic_infrared_bands_[cm⁻¹,km/mol]": [[501, 15], [542, 47], [774, 46], [3034, 21], [3117, 23]], "atoms_Å": "Ga 0.000 0.000 0.000; C -1.288 1.513 0.033; H -2.284 1.221 0.361; H -0.901 2.288 0.702; H -1.352 1.936 -0.973; C 1.880 0.365 -0.533; H 2.501 -0.528 -0.547; H 2.306 1.087 0.170; H 1.880 0.819 -1.527"}}, {"species": "NH2", "name": "aminyl radical", "formula": "H2N", "smiles": "[NH2]", "spin": "doublet", "⟨S²⟩_in_ωB97M-V": 0.753}], "run_times": ["search over shapes, conformers and spins, with the learned potential OrbMol-v2, 3 runs (3 to 12 atoms): 13 to 40 s each on 4 vCPUs (AMD EPYC).", "PBE0-D3(BJ) relaxations and vibrations, in the DFT code, 3 runs (3 to 12 atoms): 11 to 87 s each on 4 vCPUs (AMD EPYC).", "single points in four functionals, with PBE0's charges and bond orders, in the DFT code, 3 runs (3 to 12 atoms): 13 to 65 s each on 4 vCPUs (AMD EPYC).", "CCSD(T) in a triple-zeta basis, and MP2 in a quadruple-zeta one, in the DFT code (12 atoms): 15 s on 16 vCPUs (AMD EPYC).", "CCSD(T) in a triple-zeta basis, and MP2 in a quadruple-zeta one, in the DFT code (9 atoms): 42 s on 8 vCPUs (AMD EPYC).", "CCSD(T) in a triple-zeta basis, and MP2 in a quadruple-zeta one, in the DFT code (3 atoms): 6 s on 4 vCPUs (AMD EPYC).", "PBE0-D3(BJ) single points of the two unrelaxed fragments, in the DFT code (9 atoms): 8 s on 4 vCPUs (AMD EPYC)."]}